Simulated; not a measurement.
{"formula": "C28H20Cl6N4", "space_group": "P-1", "property": "band gap", "method": {"name": "HSE06, without phonons or spin–orbit coupling, but for the values that name the coupling", "program": "dft", "known_error": ""}, "notes": ["Coordinates of k are in the reciprocal axes of the conventional cell."], "values": {"band_gap_eV": 2.3, "gap_type": "direct", "valence_top_at": "Γ", "conduction_bottom_at": "Γ", "least_direct_gap_eV": 2.3, "band_gap_with_spin_orbit_eV": 2.3}, "structure": {"cell": {"a": 6.194, "b": 9.233, "c": 12.328, "alpha": 70.67, "beta": 76.96, "gamma": 83.83}, "sites": [["C", "2i", 0.0129, 0.4136, 0.1649], ["C", "2i", 0.061, 0.8997, 0.7212], ["C", "2i", 0.0635, 0.6458, 0.4299], ["C", "2i", 0.0947, 0.4231, 0.5974], ["C", "2i", 0.1002, 0.1698, 0.3078], ["C", "2i", 0.1445, 0.6574, 0.8603], ["C", "2i", 0.1399, 0.3292, 0.2488], ["C", "2i", 0.1623, 0.571, 0.5267], ["C", "2i", 0.1805, 0.8151, 0.8039], ["C", "2i", 0.2222, 0.0905, 0.3955], ["C", "2i", 0.3679, 0.1688, 0.4214], ["C", "2i", 0.3896, 0.7561, 0.1317], ["C", "2i", 0.4006, 0.3258, 0.3565], ["C", "2i", 0.4397, 0.5885, 0.6209], ["H", "2i", 0.0403, 0.5354, 0.1228], ["H", "2i", 0.0911, 0.0207, 0.6761], ["H", "2i", 0.1189, 0.7592, 0.3754], ["H", "2i", 0.1626, 0.3624, 0.6746], ["H", "2i", 0.197, 0.9691, 0.4421], ["H", "2i", 0.2447, 0.5916, 0.9229], ["H", "2i", 0.3054, 0.8683, 0.8256], ["H", "2i", 0.3472, 0.6413, 0.1923], ["H", "2i", 0.4336, 0.4665, 0.6724], ["H", "2i", 0.461, 0.1164, 0.4898], ["N", "2i", 0.2921, 0.4033, 0.2727], ["N", "2i", 0.3188, 0.6536, 0.5451], ["Cl", "2i", 0.1421, 0.8526, 0.0921], ["Cl", "2i", 0.4175, 0.2679, 0.9916], ["Cl", "2i", 0.4895, 0.1443, 0.7967]], "relaxed_in": "r²SCAN+rVV10", "starting_structure": "a measured one from the Crystallography Open Database"}, "ground_state": {"method": "r²SCAN+rVV10", "program": "dft", "energy_above_hull_meV_per_atom": 323, "band_gap_eV": 1.73, "magnetic_order": "none"}, "notes_on_the_results": {"notes": ["The valence bands are as high at the zone-boundary point k = (0, 0.5, 0), to within 0.01 eV.", "Spin–orbit coupling doesn't change the gap in r²SCAN on this structure, and so is taken not to change HSE06's."]}, "run_times": {"this_property": ["HSE06 single point with band energies (58 atoms, 20 k-points, bands at 6 k-points): 33 s on 32 vCPUs (AMD EPYC).", "r²SCAN single point, 2 runs (58 atoms): 10 s (16 k-points) and 20 s (72 k-points) on 16 vCPUs (AMD EPYC).", "r²SCAN single point with band energies, 2 runs (58 atoms, 16 k-points): 14 s (bands at 29 k-points) and 69 s (bands at 80 k-points) on 16 vCPUs.", "r²SCAN+SOC single point with band energies (58 atoms, 16 k-points, with a search for the band edges over many further k-points): 39 s on 16 vCPUs (AMD EPYC).", "Together these used 58 vCPU-minutes.", "Of these, the runs added for a study of the band edges with spin–orbit coupling (methods run: r²SCAN, r²SCAN+SOC) used 41 vCPU-minutes.", "A calculation may also rest on runs that weren't added for it."]}}